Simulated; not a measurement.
{"property": "XPS core-level shifts at a defect", "host": "β-Si₃N₄", "formula": "Si3N4", "space_group": "P6_3/m", "defect": "Mg on a site of Si", "symbol": "Mg_Si(-2)", "charge": -2, "series": ["Core-level shifts of the host's atoms around a guest on a site of Si in β-Si₃N₄"], "method": "Every value is calculated by DFT, and not measured, in the plane-wave PAW program VASP 6.6.1. The cell has 168 sites, on a lattice from r²SCAN in our DFT code, with one mean-value k-point, a cutoff of 410 eV and the PAW files Mg_GW, N and Si_GW. The start is the lowest state of this charge in an earlier search of many sites, shapes and spins, in r²SCAN and HSE06. Its relaxation is in the meta-GGA r²SCAN, as a closed shell. That state's bonds, charges and core levels are used to choose at most three atoms, within 5.5 Å of the defect. On that structure, r²SCAN, the screened hybrid HSE06 and the GGA PBEsol give each one's binding energy as the difference of two total energies (ΔSCF), without and with a whole core hole. Its electron leaves the cell, the valence electrons relax, and the atoms and the other core electrons are held. The hole has no spin, and there is no spin–orbit coupling. Such an energy holds a constant of the PAW file, so only its shift is given, from a reference in the same supercell. Our own code aligns each cell with the perfect one by its far atoms' core levels, and takes out the potential of a charged defect's images, as Kumagai and Oba's point charges (Phys. Rev. B 89, 195205) in the crystal's calculated static permittivity. Bader charges are from critic2, with the smooth valence density summed in the whole density's basins, so they can differ from all-electron ones. The warm-ups start from neutral atoms' density, which in a charged cell draws a harmless warning from VASP's mixer (BRMIX).", "definitions": "A positive shift is to a higher binding energy. It's that between two peaks of one sample, with one Fermi level, in the limit of few defects. A defect that moves the Fermi level also moves all the peaks together, which isn't counted. A charged defect's own potential is counted, with no screening by free carriers or by a nearby defect of the other sign. The initial-state part is from the Kohn–Sham core level in the ground state, and the screening part is the rest, which is negative where the electrons screen the hole better than at the reference. The final state is the one that an SCF with a closed shell reached, and there are no satellites, widths or intensities. Few atoms lie beside a dilute defect, so a shift doesn't show that its peak could be seen. A small v is a vacancy.", "lab_check": "This method missed its lab check, whose mark was a mean miss of 25%. On 36 shifts of a host's atom with one or two known bonds changed, r²SCAN's mean miss was 0.63 eV, or 56% of the measured shifts' mean size (59% in HSE06 and 52% in PBEsol). Of the 34 that were measured at 0.3 eV or more, it gave 33 the right sign and 1 almost no shift, but it gave the smaller shift of Si–H in silicon the wrong sign. All are lines of O, C, Si, Ge or As, so no metal's line was checked, and none was measured at a lone defect in a bulk crystal. They are of the same bond at a surface, at an interface or in a film, where its strain, screening and charge differ. Our shift was too large in 13 of the 14 where our defect was charged (mostly O–H), and too small in 15 of the 22 where it was neutral. On 6 shifts between two forms of a guest, mostly in heavily doped or implanted samples, r²SCAN's mean miss was 2.55 eV (89%), with every sign right. Most of that miss is from two shifts in SiO₂ between forms of opposite charge, which it made about 2.5 times too large.", "known_error": "In our tests in r²SCAN, a cell about twice as large moved 35 shifts at 16 charged defects by a mean 0.02 eV (1.5% of their mean size) and at most 0.08, and 12 shifts at 6 neutral ones by a mean 0.04 eV (6%) and at most 0.15, at a deep defect in silicon. A cutoff of 600 eV with harder PAW files for the light elements moved 20 shifts by a mean 0.01 eV (0.7%). Like atoms' core levels in the perfect cells differ by up to 0.04 eV, and mostly by under 0.01, so a shift of under 0.1 eV means little. Searching 61 defects again, with three times the random moves, found a lower state at 7 of their 183 stable charges (4%).", "notes": ["Mg's own line isn't given, as this defect is the reference for Mg's other forms in this crystal.", "In our tests on a few gas molecules, the frozen core of this PAW file for Si made Si 2p shifts about 10% larger than all-electron ΔSCF's in PySCF with bonds to F or Cl, and about 20% with bonds to O."], "lines": [{"line": "N 1s", "atom": "N3", "which": "the N whose bonds the defect changes most, or one of several such, which is on or near a site of its own, 1.9 Å from the nearest part of the defect", "neighbours_in_r²SCAN": "2 Si at 1.65 Å and 1 Mg at 1.94 Å", "Bader_charge_in_r²SCAN_e": -2.29, "against": "the line of N on the same kind of site in the perfect crystal", "shift_eV": {"r²SCAN": -2.66, "HSE06": -2.7, "PBEsol": -2.56}, "shift_from_the_mean_line_of_all_its_sites_eV": {"r²SCAN": -2.56, "HSE06": -2.6, "PBEsol": -2.47}, "agreement_between_methods": "The three methods agree on the sign. They span 0.14 eV, or 5% of their mean size.", "parts_in_r²SCAN_eV": {"initial_state": -2.69, "screening": 0.03}, "alignment_and_images_included_in_r²SCAN_eV": -0.86, "reference_sites_in_r²SCAN": [{"is_this_atom's": true, "share": 0.75, "neighbours": "3 Si at 1.73 to 1.74 Å", "Bader_charge_e": -2.31, "shift_from_the_mean_eV": 0.1}, {"share": 0.25, "neighbours": "3 Si at 1.73 Å", "Bader_charge_e": -2.31, "shift_from_the_mean_eV": -0.3}]}, {"line": "Si 2p", "atom": "Si6", "which": "of the Si at and around the defect, the one with the largest initial-state shift, which is on or near a site of its own, 2.9 Å from the nearest part of the defect", "neighbours_in_r²SCAN": "4 N at 1.65 to 1.75 Å", "Bader_charge_in_r²SCAN_e": 3.09, "against": "the line of Si in the perfect crystal", "shift_eV": {"r²SCAN": -1.46, "HSE06": -1.47, "PBEsol": -1.42}, "agreement_between_methods": "The three methods agree on the sign. They span 0.05 eV, or 3% of their mean size.", "parts_in_r²SCAN_eV": {"initial_state": -1.47, "screening": 0.01}, "alignment_and_images_included_in_r²SCAN_eV": -0.84, "reference_sites_in_r²SCAN": [{"neighbours": "4 N at 1.73 to 1.74 Å", "Bader_charge_e": 3.08}]}], "structure_in_r²SCAN": {"shape": "One Mg lies on a 4-fold site of Si, with 4 N at 1.94 to 1.95 Å.", "largest_force_eV_per_Å": 0.03, "nearest_and_most_shifted_atoms": {"columns": "atom, x, y and z (Å from the defect's middle), Bader charge (e), and initial-state shift (eV; N 1s and Si 2p) from its own site in the perfect crystal, or for one of the defect's own atoms from its reference", "rows": ["Mg1 0.000 0.000 0.000 +1.61 –", "N2 -0.024 1.013 1.656 -2.29 -2.69", "N3 -0.023 1.013 -1.656 -2.29 -2.69", "N4 1.505 -1.230 -0.002 -2.28 -2.66", "N5 -1.560 -1.165 0.001 -2.28 -2.61", "Si6 -0.053 -0.027 2.930 +3.09 -1.47", "Si7 -0.053 -0.028 -2.930 +3.09 -1.47", "Si8 2.952 -0.453 -0.002 +3.08 -1.41", "N9 2.747 1.293 0.000 -2.32 -0.90", "Si10 -0.242 2.638 -1.490 +3.08 -1.41", "Si11 -0.242 2.639 1.494 +3.08 -1.41", "Si12 1.168 -2.838 0.001 +3.08 -1.45", "Si13 -2.260 -1.590 -1.436 +3.08 -1.42", "Si14 -2.260 -1.590 1.438 +3.08 -1.42", "N15 -1.064 3.083 0.002 -2.32 -0.94", "N16 1.337 -1.094 2.935 -2.31 -0.90"]}, "primitive_cell_Å": ["0.0000 0.0000 -2.9061", "3.8027 -6.5865 0.0000", "-7.6055 0.0000 0.0000"], "supercell_matrix": [[0, 2, 1], [0, 1, -1], [-4, -1, 0]], "nearest_image_Å": 13.2}, "run_times": ["r²SCAN relaxation in VASP, with core levels and a triplet's single point (168 atoms): 904 s on 16 vCPUs (Intel Xeon).", "r²SCAN relaxation of the perfect cell in VASP, with core levels and Bader charges (168 atoms): 447 s on 16 vCPUs (AMD EPYC).", "r²SCAN single point in VASP, and its Bader charges in critic2, 2 runs (168 atoms): 245 to 265 s each on 16 vCPUs (AMD EPYC, Intel Xeon).", "r²SCAN single points without a core hole and with each, in VASP, from a semilocal warm-up, 3 runs (168 atoms): 382 to 740 s each on 16 vCPUs (AMD EPYC).", "HSE06 single point without a core hole, in VASP, from a semilocal warm-up, 2 runs (168 atoms): 684 to 850 s each on 16 vCPUs (AMD EPYC, Intel Xeon).", "HSE06 single point with a core hole, in VASP, from a semilocal warm-up, 5 runs (168 atoms): 758 to 1,132 s each on 16 vCPUs (AMD EPYC, Intel Xeon).", "PBEsol single points without a core hole and with each, in VASP, from a semilocal warm-up, 3 runs (168 atoms): 148 to 309 s each on 16 vCPUs (AMD EPYC, Intel Xeon).", "PBEsol single point without a core hole, in VASP, from a semilocal warm-up (168 atoms): 168 s on 16 vCPUs (AMD EPYC)."]}